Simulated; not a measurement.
{"formula": "CaCu2Zn2", "space_group": "I4/mmm", "property": "electric field gradients and quadrupole couplings", "method": {"name": "r²SCAN", "program": "dft", "known_error": "In our tests on 74 crystals, 83 quadrupole couplings of various elements lay typically 10% from the measured ones, and within 25% four times in five, though small ones can be far off."}, "notes": ["The gradients are for atoms at rest. Vzz is the tensor's principal value of largest size. A coupling is the size of eQVzz/h, for the isotope's tabulated quadrupole moment Q (Stone, IAEA, INDC(NDS)-0833, 2021). A site's number counts its element's sites in the structure's order."], "caution": "Some of these results are doubtful; see the notes after them.", "structure": {"cell": {"a": 4.212, "c": 19.607}, "sites": [["Ca", "4e", 0, 0, 0.1289], ["Cu", "4d", 0, 0.5, 0.25], ["Cu", "4e", 0, 0, 0.4347], ["Zn", "4c", 0, 0.5, 0], ["Zn", "4e", 0, 0, 0.3122]], "relaxed_in": "r²SCAN", "starting_structure": "a calculated one from the Alexandria database"}, "values": {"sites": {"Ca": {"Vzz_1e21_V_per_m2": 0.79, "asymmetry": 0.0, "isotope": "43Ca", "quadrupole_coupling_size_MHz": 0.777, "highest_NQR_line_MHz": 0.166}, "Cu1": {"Vzz_1e21_V_per_m2": 3.23, "asymmetry": 0.0, "Vzz_axis": "along c", "isotope": "63Cu", "quadrupole_coupling_size_MHz": 17.2, "highest_NQR_line_MHz": 8.59}, "Cu2": {"Vzz_1e21_V_per_m2": -2.19, "asymmetry": 0.0, "Vzz_axis": "along c (along its bonds to Cu and Zn)", "isotope": "63Cu", "quadrupole_coupling_size_MHz": 11.6, "highest_NQR_line_MHz": 5.81}, "Zn1": {"Vzz_1e21_V_per_m2": -5.88, "asymmetry": 0.77, "isotope": "67Zn", "quadrupole_coupling_size_MHz": 17.3, "highest_NQR_line_MHz": 4.76}, "Zn2": {"Vzz_1e21_V_per_m2": -2.47, "asymmetry": 0.0, "isotope": "67Zn", "quadrupole_coupling_size_MHz": 7.27, "highest_NQR_line_MHz": 2.18}}}, "ground_state": {"method": "r²SCAN", "program": "dft", "energy_above_hull_meV_per_atom": 63, "magnetic_order": "none"}, "notes_on_the_results": {"notes": ["By Löwdin's projections, Cu1's d orbitals hold 9.81 electrons, and dxy + dx²−y² − (dxz + dyz)/2 − dz² is −0.01, with z along the axis of Vzz; Cu2's d orbitals hold 9.80 electrons, and dxy + dx²−y² − (dxz + dyz)/2 − dz² is +0.01, with z along the axis of Vzz. These counts move charge from anions to cations, so they compare only between sites with like neighbours, and to about 0.03 electron. A positive imbalance makes Vzz more positive, but uneven p orbitals, which aren't counted, often outweigh it.", "At Ca, Zn1 and Zn2, a coarser mesh of k-points may change the gradient by up to a quarter, or by 0.04 × 10²¹ V/m² where it is small."]}, "run_times": {"this_property": ["r²SCAN single point with electric field gradients, 2 runs (10 atoms): 10 s (2,352 k-points) and 16 s (1,125 k-points) on 16 vCPUs.", "r²SCAN single point (10 atoms, 576 k-points): 53 s on 4 vCPUs (Intel Xeon).", "Together these used 10 vCPU-minutes."]}}